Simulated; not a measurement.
{"formula": "Li2PaCoH8", "space_group": "P2/m", "property": "Bader charges", "method": {"name": "r²SCAN, with Bader's analysis of the density", "program": "our DFT code", "known_error": "In our tests on over 100 crystals, our DFT code's and VASP's mean charges of an element differed by 0.01 e in the median, and by about 0.3 e at most, in perchlorates, where our DFT code's match a calculation with all the electrons."}, "notes": ["Sites are numbered by element in the order of the structure's list, and are given only where an element's atoms differ by 0.05 e or more.", "A Bader charge is not an oxidation state: in a salt it's usually smaller, and in an alloy it also counts how the atoms share the space.", "Our own script averages the atoms' charges, and gives any maximum of the density on a bond between two like atoms of a non-metal or metalloid to those atoms.", "Electrons between the atoms, as in an electride, count as an atom's unless the density has a maximum there.", "The values leave out spin–orbit coupling.", "The remaining notes are on the crystal's structure and ground state.", "Few compounds of Pa have been made, so a missing competing phase is likelier than usual.", "A partly filled 5f shell has several states in r²SCAN, and a calculation can end in one that is up to 0.1 eV per atom above the lowest, with another gap and another ranking of the magnetic orders. In our tests, r²SCAN's volumes for metals with moments on uranium, plutonium or americium ran from 6% too small to 15% too large.", "The ground state's moments on protactinium are the spins alone, without the orbital moments that spin–orbit coupling brings. The real moments on protactinium, and their order, may be quite different, and in many such metals they vanish.", "DFT can miss strong correlation in the 5f bands of protactinium, so the real states at the Fermi level may be quite different.", "r²SCAN can give a metal moments that are too large, or that the real one lacks, and can choose the wrong order."], "caution": "The crystal's structure or ground state is in some doubt; see the notes after the results.", "structure": {"cell": {"a": 4.413, "b": 4.289, "c": 5.225, "beta": 104.34}, "sites": [["Li", "2m", 0.434, 0, 0.72], ["Pa", "1b", 0, 0.5, 0], ["Co", "1h", 0.5, 0.5, 0.5], ["H", "2m", 0.2061, 0, 0.9604], ["H", "2n", 0.4391, 0.5, 0.7916], ["H", "4o", 0.2435, 0.2522, 0.3991]], "relaxed_in": "r²SCAN", "starting_structure": "a calculated one from the Alexandria database"}, "values": {"mean_charges_e": {"Li": 0.87, "Pa": 2.14, "Co": 0.28, "H": -0.52}, "charges_of_unlike_sites_e": {"H1": -0.66, "H2": -0.5, "H3": -0.45}, "mean_basin_volumes_Å3": {"Li": 3.1, "Pa": 20.0, "Co": 11.1, "H": 7.3}}, "ground_state": {"method": "r²SCAN", "program": "our DFT code", "energy_above_hull_meV_per_atom": 64, "magnetic_order": "ferromagnetic", "kind_of_order_is_decided_in_this_method": false}, "notes_on_the_results": {"notes": ["The remaining notes are on the crystal's structure and ground state.", "The magnetic order is undecided, since the lowest states are too close to rank with confidence.", "Spin–orbit coupling takes the ground state's density of states at the Fermi level from 0.18 to 0.24 per eV per atom."]}, "run_times": {"this_property": ["Our DFT code, r²SCAN single point with Bader charges (12 atoms, 960 k-points, spin-polarised): 25 s on 16 vCPUs (AMD EPYC)."]}}